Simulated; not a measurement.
{"formula": "SmIrSb", "space_group": "Pnma", "property": "plasma frequency and Fermi velocity", "method": {"name": "r²SCAN", "program": "Our DFT code and BoltzTraP2 26.3.1", "known_error": "In our tests on 28 metals, its plasma frequencies missed the measured ones by 13% in the median and were mostly too high, most of all in the magnets Fe and FeSn, at 1.7 and 2.6 times the measured."}, "notes": ["BoltzTraP2 interpolated the bands from 910 irreducible k-points. The sums over the Fermi surface are at 300 K, without spin–orbit coupling. The plasma frequency is Drude's, unscreened. All electrons are taken to have one mean free path λ, which isn't calculated. Correlations that make electrons heavier are left out.", "The remaining notes are on the crystal's structure and ground state.", "Sm is calculated as trivalent, with its 4f electrons held in the core, so their moment and levels are left out. Its PAW file is pslibrary's, regenerated with an added f projector that was set by agreement with VASP.", "The ground state's values with spin–orbit coupling are our DFT code's without it, plus the changes that VASP finds in r²SCAN, since our DFT code can't add it with our PAW files that hold 4f electrons in the core."], "structure": {"cell": {"a": 7.311, "b": 4.547, "c": 7.912}, "sites": [["Sm", "4c", 0.0139, 0.25, 0.193], ["Ir", "4c", 0.2958, 0.25, 0.9112], ["Sb", "4c", 0.1773, 0.25, 0.588]], "relaxed_in": "r²SCAN", "starting_structure": "a calculated one from the Materials Project"}, "values": {"plasma_frequency_eV": 3.46, "rms_fermi_velocity_1e5_m_per_s": 4.71, "resistivity_times_mean_free_path_1e-16_ohm_m2": 20.4, "lowest_plasma_frequency_eV": 2.7, "highest_plasma_frequency_eV": 4.6, "resistivity_times_mean_free_path_along_best_axis_1e-16_ohm_m2": 11.2, "resistivity_times_mean_free_path_along_worst_axis_1e-16_ohm_m2": 35.0}, "ground_state": {"method": "r²SCAN", "program": "our DFT code", "energy_above_hull_meV_per_atom": 0, "magnetic_order_without_4f_moments": "none"}, "notes_on_the_results": {"notes": ["The plasma frequency is 4.60 eV along b, 2.72 along c and 2.70 along a, with a root mean square of 3.46. On their own k-mesh, these sums have 0.45 states per eV and atom at the Fermi level.", "The resistivity times λ is 11.2 × 10⁻¹⁶ Ω m² along b, 34.0 along a and 35.0 along c, with a harmonic mean of 20.4."]}, "run_times": {"this_property": ["Our DFT code, r²SCAN single point with band energies, 7 runs (12 atoms, 168 k-points): from 10 s (bands at 63 k-points) to 37 s (bands at 910 k-points) on 16 vCPUs (AMD EPYC), summing to 2.4 min.", "BoltzTraP2, band interpolation and Boltzmann transport, 4 runs (12 atoms, 7 bands): from 4 s (63 irreducible k-points) to 7 s (910 irreducible k-points) on 4 vCPUs (AMD EPYC), summing to 21 s.", "Together these used 39 vCPU-minutes."]}}